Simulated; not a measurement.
{"formula": "LaY5Ag6", "space_group": "Cmmm", "property": "relaxed structure and formation energy", "method": {"name": "r²SCAN", "program": "dft", "known_error": "On alloys and other crystals with few anions or none in our tests, it missed measured formation enthalpies by 0.05 eV per atom and volumes by 1.5% on average. Its competing phases and elements may have used any of our builds. Put on one zero, their energies agreed within 0.13 meV per atom in nine of ten, but about one magnetic run in fifty ended in another state."}, "notes": ["A learned potential took the relaxation's first steps, and DFT finished it. No distortion of lower symmetry was looked for, except any that an order of spins or orbitals brings, so the crystal may be unstable against one.", "The hull is built from a list of measured and predicted phases of these elements, in the same method. Most of those were relaxed by a learned potential and then loosely by DFT, which in a few left the potential's cell as it was.", "In our tests the cohesive energies of 22 transition metals missed by 0.4 eV per atom on average, and a compound carries its elements' errors in proportion.", "The states at the Fermi level are averaged over about 0.1 eV.", "A label such as Y1 counts that element's sites, in the structure's order.", "The formation energy is relative to double hcp La, hcp Y (ferromagnetic in r²SCAN, unlike the real metal; the moments lower that metal by about 40 meV per Y atom) and fcc Ag.", "Our list of phases has no other structure of this formula, so none was compared."], "structure": {"cell": {"a": 5.171, "b": 15.537, "c": 7.315}, "sites": [["La", "2a", 0, 0, 0], ["Y", "2d", 0, 0, 0.5], ["Y", "4i", 0, 0.3318, 0], ["Y", "4j", 0, 0.3347, 0.5], ["Ag", "4l", 0, 0.5, 0.2632], ["Ag", "8n", 0, 0.1717, 0.2572]], "relaxed_in": "r²SCAN", "before_relaxation": {"source": "a calculated one from the Alexandria database", "space_group": "Cmmm", "cell": {"a": 5.218, "b": 15.682, "c": 7.297}, "sites": [["La", "2a", 0, 0, 0], ["Y", "2d", 0, 0, 0.5], ["Y", "4i", 0, 0.3315, 0], ["Y", "4j", 0, 0.3347, 0.5], ["Ag", "4l", 0, 0.5, 0.2619], ["Ag", "8n", 0, 0.171, 0.2558]]}}, "values": {"formation_energy_eV_per_atom": -0.305, "energy_above_hull_meV_per_atom": 9, "cohesive_energy_eV_per_atom": 3.78, "band_gap_eV": 0.0, "states_at_fermi_level_per_eV_per_atom": 0.62, "unenhanced_sommerfeld_coefficient_mJ_per_K2_per_mol_of_atoms": 1.45, "density_g_per_cm3": 6.95, "volume_Å3_per_atom": 24.49, "magnetic_order": "none", "dimensions_of_bonding": 3, "is_polar": false, "nearest_neighbours_Å": {"Y–Ag": 3.09, "La–Ag": 3.22}, "neighbours": {"La": "8 Ag (4 at 3.22 and 4 at 3.26 Å) and 6 Y (2 at 3.66 and 4 at 3.68 Å)", "Y1": "8 Ag (4 at 3.11 and 4 at 3.20 Å), 4 Y at 3.64 Å and 2 La at 3.66 Å", "Y2": "8 Ag (2 at 3.12, 4 at 3.20 and 2 at 3.25 Å), 4 Y (2 at 3.63 and 2 at 3.66 Å) and 2 La at 3.68 Å", "Y3": "8 Ag (2 at 3.09, 2 at 3.10 and 4 at 3.14 Å) and 6 Y (2 at 3.64, 2 at 3.66 and 2 at 3.69 Å)", "Ag1": "6 Y (2 at 3.10, 2 at 3.11 and 2 at 3.25 Å), 2 La at 3.22 Å and 5 Ag (1 at 3.46 and 4 at 3.72 Å)", "Ag2": "7 Y at 3.09 to 3.20 Å, 1 La at 3.26 Å and 6 Ag (3 at 3.55, 2 at 3.72 and 1 at 3.76 Å)"}, "lowest_mixture_of_other_formulas": [{"formula": "YAg", "space_group": "Pm-3m", "share_of_atoms": 0.833, "formation_energy_eV_per_atom": -0.323, "structure_is_from": "the Materials Project"}, {"formula": "LaAg", "space_group": "Pnma", "share_of_atoms": 0.167, "formation_energy_eV_per_atom": -0.268, "structure_is_by_analogy": true}], "energy_above_that_mixture_meV_per_atom": 9}, "notes_on_the_results": {"notes": ["The relaxed crystal is itself among the listed phases, one from Alexandria.", "No lower state came from starting with parallel spins."]}, "run_times": {"relaxation_and_ground_state": ["The learned potential PET-MAD, first guess at the structure, which DFT may not use (12 atoms): 9 s on 4 vCPUs (AMD EPYC).", "r²SCAN single point, 2 runs (12 atoms): 15 s (144 k-points, light settings) and 22 s (48 k-points, spin-polarised) on 4 vCPUs (AMD EPYC).", "r²SCAN single point, 3 runs (12 atoms): from 10 s (144 k-points, spin-polarised, light settings) to 12 s (320 k-points) on 16 vCPUs (AMD EPYC), summing to 33 s.", "r²SCAN relaxation (12 atoms, 144 k-points, 4 steps): 12 s on 16 vCPUs (AMD EPYC).", "r²SCAN single point with band energies (12 atoms, 144 k-points, bands at 152 k-points): 16 s on 16 vCPUs (AMD EPYC).", "Together these used 19 vCPU-minutes."]}}